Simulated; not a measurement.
{"formula": "La2MgPt3Ge4", "space_group": "P-4m2", "property": "orbital make-up of the electronic states", "method": {"name": "r²SCAN, with Löwdin's projections of the states", "program": "our DFT code", "known_error": "In our tests on 61 crystals, our DFT code and VASP agreed within 0.05 eV on a centre and 1 point on a share nine times in ten, but another choice of orbitals often changes a share by 10 to 60% of itself, and typically moves a centre by 0.1 eV, or by 0.3 for an early metal's d and 0.7 for a metal's p."}, "notes": ["Our DFT code projects the states on free atoms' orbitals, made orthogonal by Löwdin's method, and our own script averages over energy, so counts and shares are approximate.", "A shell's centre is the mean energy of the middle 80% of its filled states, over all its element's atoms, and its marks are the means around their 10% and 90% points. Its count includes its share of the bonds, so a formally empty shell has one too.", "Energies are from the Fermi level, and states are counted down to −12 eV, or −17 for La 5d, Ge 4s and Ge 4p. A shell may have gaps between its marks, so its centre is a mean and needn't be a level. Weight in a distant band can pull a mark far out, and the centre too.", "Densities of states are of both spins, and are converged to about 5%, except beside narrow peaks and in dips. Those at the Fermi level are averaged over about 0.1 eV, so beside a steep edge they take in its tail.", "The rest of the states lies in shells that aren't named, such as most elements' outer s, or in no orbital, as between the atoms. Most metals' empty p shells aren't projected on, so their neighbours' counts and shares take in part of that weight.", "The d shell of La is wide enough to take in part of the neighbours' states, so its weight in the filled states and at the Fermi level can be too high.", "The f shell of La is empty in the free atom, so its count is mixed in from other states, and its weight in the filled states and at the Fermi level depends much on the projection.", "These states are calculated without spin–orbit coupling, which would split Pt 5d."], "structure": {"cell": {"a": 4.351, "c": 10.534}, "sites": [["La", "2g", 0, 0.5, 0.2588], ["Mg", "1a", 0, 0, 0], ["Pt", "1b", 0.5, 0.5, 0], ["Pt", "2g", 0, 0.5, 0.6185], ["Ge", "1c", 0.5, 0.5, 0.5], ["Ge", "1d", 0, 0, 0.5], ["Ge", "2g", 0, 0.5, 0.8562]], "relaxed_in": "r²SCAN", "starting_structure": "a calculated one from the Alexandria database"}, "values": {"filled_shells": {"La 5d": {"electrons_per_atom": 2.2, "centre_eV": -2.63, "lower_mark_eV": -7.9, "upper_mark_eV": -0.4}, "La 4f": {"electrons_per_atom": 0.2, "centre_eV": -1.82, "lower_mark_eV": -5.4, "upper_mark_eV": -0.2}, "Pt 5d": {"electrons_per_atom": 8.9, "centre_eV": -3.8, "lower_mark_eV": -5.7, "upper_mark_eV": -1.8}, "Ge 4s": {"electrons_per_atom": 1.4, "centre_eV": -8.91, "lower_mark_eV": -10.8, "upper_mark_eV": -3.0}, "Ge 4p": {"electrons_per_atom": 3.0, "centre_eV": -3.28, "lower_mark_eV": -6.3, "upper_mark_eV": -0.7}}, "states_at_the_fermi_level_per_eV_per_atom": 0.39, "mean_states_per_eV_per_atom_in_ranges_from_the_fermi_level": {"−1.5 to 0 eV": 0.55, "−0.3 to 0 eV": 0.41, "0 to 0.3 eV": 0.34, "0 to 1.5 eV": 0.3}, "shares_at_the_fermi_level_percent": {"Ge 4p": 34, "La 5d": 25, "Pt 5d": 20, "Ge 4s": 7, "La 4f": 5, "the rest": 8}, "states_at_the_fermi_level_per_eV_per_atom_of_its_element": {"La 5d": 0.48, "La 4f": 0.1, "Pt 5d": 0.26, "Ge 4s": 0.072, "Ge 4p": 0.33}}, "ground_state": {"method": "r²SCAN", "program": "our DFT code", "energy_above_hull_meV_per_atom": 13, "magnetic_order": "none"}, "notes_on_the_results": {"notes": ["Within 1.5 eV of the Fermi level the density of states, per eV and atom and averaged over about 0.1 eV, is highest (0.69) at −1.15 eV. Within 1.5 eV of the Fermi level it is lowest (0.25) at +1.00 eV."]}, "run_times": {"this_property": ["Our DFT code, r²SCAN single point with density of states (10 atoms, 256 k-points, 1,575-point k-mesh for the density of states): 27 s on 16 vCPUs (AMD EPYC)."]}}